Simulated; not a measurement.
{"formula": "Fe13Si3", "space_group": "Amm2", "property": "magnetic moments under pressure", "method": {"name": "r²SCAN, from cells of slightly less and more volume with the shape and atoms relaxed, at 0 K", "program": "dft", "known_error": "In our tests of r²SCAN on three strongly magnetic metals, the net moment's fall with pressure was within 12% of the measured one in two of them, but three times too small in YFe₂, and in 29 crystals whose d ln m/d ln V was 1 or more, another meta-GGA found no magnetic order in half, and typically differed by a factor of two in the rest."}, "notes": ["The remaining notes are on the crystal's structure and ground state.", "r²SCAN puts the magnetic metals Cr, Fe and Co too low in energy beside many of their compounds, so one that has been made can seem unstable, most of all where that element is among its competing phases.", "r²SCAN can give a metal moments that are too large, or that the real one lacks, and can choose the wrong order."], "caution": "The crystal's structure or ground state is in some doubt; see the notes after the results.", "structure": {"cell": {"a": 5.932, "b": 7.815, "c": 7.982}, "sites": [["Fe", "2a", 0, 0, 0], ["Fe", "2a", 0, 0, 0.4954], ["Fe", "2b", 0.5, 0, 0.5004], ["Fe", "4c", 0.2489, 0, 0.2538], ["Fe", "4d", 0, 0.2469, 0.7523], ["Fe", "4e", 0.5, 0.2449, 0.7528], ["Fe", "8f", 0.2504, 0.249, 0.0018], ["Si", "2b", 0.5, 0, 0.0182], ["Si", "4c", 0.243, 0, 0.7369]], "relaxed_in": "r²SCAN", "starting_structure": "a calculated one from the Alexandria database"}, "values": {"log_moment_slope_with_log_volume": 0.77, "hydrostatic_bulk_modulus_GPa": 170}, "ground_state": {"method": "r²SCAN", "program": "dft", "energy_above_hull_meV_per_atom": 57, "magnetic_order": "ferromagnetic"}, "notes_on_the_results": {"notes": ["With 2% less and more volume (steps of 0.02 in ln V), and the shape and atoms relaxed, in the same magnetic order, the pressure changes by +3.54 and −3.25 GPa, which is a bulk modulus of 170 GPa. Each 1% of volume changes a by 0.43%, b by 0.28% and c by 0.29%.", "The integral of the spin density's size, which is 2.26 μB per atom, changes by −1.57% when squeezed and by +1.50% when stretched, so d ln m/d ln V is 0.77. The net moment changes by −0.448 and +0.419 μB per formula unit.", "The remaining notes are on the crystal's structure and ground state.", "Another structure of this formula, one built by analogy in space group Pm-3m, lies 40 meV per atom below the crystal."]}, "run_times": {"this_property": ["r²SCAN relaxation in a fixed cell, 6 runs (16 atoms, 500 k-points, spin-polarised): from 86 s (3 steps) to 2.7 min (4 steps) on 16 vCPUs (Intel Xeon), summing to 13 min."]}}